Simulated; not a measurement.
{"formula": "Sc5Bi2", "space_group": "Cmcm", "property": "Bader charges", "method": {"name": "r²SCAN, with Bader's analysis of the density", "program": "our DFT code", "known_error": "In our tests on over 100 crystals, our DFT code's and VASP's mean charges of an element differed by 0.01 e in the median, and by about 0.3 e at most, in perchlorates, where our DFT code's match a calculation with all the electrons."}, "notes": ["Sites are numbered by element in the order of the structure's list, and are given only where an element's atoms differ by 0.05 e or more.", "A Bader charge is not an oxidation state: in a salt it's usually smaller, and in an alloy it also counts how the atoms share the space.", "Our own script averages the atoms' charges, and gives any maximum of the density on a bond between two like atoms of a non-metal or metalloid to those atoms.", "Electrons between the atoms, as in an electride, count as an atom's unless the density has a maximum there.", "The values leave out spin–orbit coupling."], "caution": "The crystal's structure or ground state is in some doubt; see the notes after the results.", "values": {"mean_charges_e": {"Sc": 0.9, "Bi": -2.03}, "charges_of_unlike_sites_e": {"Sc1": 0.73, "Sc2": 0.98, "Sc3": 0.71, "Sc4": 1.03, "Sc5": 1.03}, "mean_basin_volumes_Å3": {"Sc": 17.0, "Bi": 42.1}, "electrons_outside_the_atoms_per_formula_unit": 0.43}, "structure": {"cell": {"a": 4.32, "b": 37.02, "c": 4.313}, "sites": [["Sc", "4c", 0, 0.033, 0.25], ["Sc", "4c", 0, 0.25, 0.25], ["Sc", "4c", 0, 0.4664, 0.25], ["Sc", "4c", 0, 0.6081, 0.25], ["Sc", "4c", 0, 0.8229, 0.25], ["Bi", "4c", 0, 0.6889, 0.25], ["Bi", "4c", 0, 0.9045, 0.25]], "relaxed_in": "r²SCAN", "starting_structure": "a calculated one from the Alexandria database"}, "ground_state": {"method": "r²SCAN", "program": "our DFT code", "energy_above_hull_meV_per_atom": 16, "magnetic_order": "ferrimagnetic", "kind_of_order_is_decided_in_this_method": false}, "notes_on_the_results": {"notes": ["The density has maxima away from the nuclei, whose 0.43 electrons per formula unit belong to no atom.", "The remaining notes are on the crystal's structure and ground state.", "The magnetic order is undecided, since the lowest states are too close to rank with confidence. DFT often gives a metal weak moments that the real one lacks, so this one's may not be real."]}, "run_times": {"this_property": ["Our DFT code, r²SCAN single point with Bader charges (14 atoms, 336 k-points, spin-polarised): 1.8 min on 16 vCPUs (AMD EPYC)."]}}